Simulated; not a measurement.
{"film": "amorphous In–Ga–Zn oxide (In:Ga:Zn = 2:1:3)", "defect": "one added H", "method": "Plane-wave PAW DFT in VASP 6.6.1, with the potentials In_d, Ga_d_GW, Zn, O and H, at 450 eV, in a periodic amorphous cell of about 72 metal atoms, made self-consistent at the one k-point (¼, ¼, ¼). Each run begins with a rough one in PBEsol, which in a charged cell gives a BRMIX warning, as it starts from neutral atoms. Every run is a single point at a structure that r²SCAN relaxed in our DFT code, in a cell that a learned potential had quenched. A defect's structure is a minimum from a search about one site. It needn't be the lowest there, nor its charge the stable one. The cell has one defect for about 100 O, and a uniform background cancels any charge. Its O are matched to the perfect film's by the least movement, which also names any vacant site, and a distance from the defect is from the nearest of that site and its H. r²SCAN and LAK are meta-GGAs, and HSE06 is a screened hybrid. A shift is a core electron's binding energy, as XPS sees it, less its element's mean in the perfect cell. An initial-state shift has no hole, and is that of the depth of r²SCAN's 1s level, for the metals too. A shift with the hole comes from the cost in total energy of taking an electron from one atom's O 1s, In 3d, Ga 2p or Zn 2p shell and out of the cell, while the valence electrons relax, without spin, and the atoms and the other core electrons are held. That cost less the 1s level's depth is set against its mean over eight O, or two atoms of that metal, drawn at random from the perfect cell, and the difference is added to the initial-state shift. A defect's cell is aligned with the perfect one on the levels of the half of the atoms that lie furthest from the defect. The atoms described are any hydroxyl's O, the nearest metal to any H on metal and, where electrons are trapped, the nearby metal or pair of metals whose spheres gain most s electrons in r²SCAN. Beside an H, those must also match the metals that hold the electrons in our DFT code. If that leaves no O or no metal, the most changed one is added, which is that within 4 Å whose 1s level the defect moves most, up or down. In, Ga and Zn count as bonded to O within 2.65, 2.35 and 2.5 Å, and to H within 2.45, 2.2 and 2.25, and H to O within 1.3.", "film's_making": "The film is modelled by 7 cubic, periodic and stoichiometric cells of 162 atoms, with no surface and no hydrogen of their own. A learned potential cooled each from a melt, at 10 K/ps from 1,900 to 700 K, at no pressure. 3 more of this film's cells were dropped for beginning to crystallise. r²SCAN relaxed the cells to zero pressure, though a cube keeps a shear stress of about 1 GPa, and aged them: it put a vacancy (neutral, and +2) or a proton at each O, or a hydride beside each metal atom, relaxed, undid that and relaxed again, and kept any form that was over 0.04 eV lower with no O–O or metal–metal bond. A wider search can still find lower ones. A sputtered or ALD film isn't made so, and its structure may differ.", "known_errors": "An initial-state shift can have the wrong sign beside a defect: in our first 450 or so defects, r²SCAN's hole added 0.4 to 1.0 eV at a hydroxyl, and took 0.3 to 1.0 eV from a metal with trapped electrons, 0.2 ± 0.1 from a hydride's metal and 0.1 ± 0.2 from an O beside a vacancy. Beside a charged defect that was alone, with no free carriers, the shifts would be roughly 0.2 eV higher for each positive charge and lower for each negative one, which can be 100% of them, and that isn't added. The few drawn atoms leave the zero of the shifts with a hole unsure by about 0.04 eV, or 8% of a shift of 0.5 eV. In five defects' cells, a cutoff of 600 eV or four k-points moved r²SCAN's shifts by at most 0.01 eV, or 2% of their mean size. Between gases, such shifts were within about 5% of those of PySCF with all electrons, though each metal had only two or three gases. No larger cell was tried, and no second code has repeated a film.", "lab_check": "Against hydroxyls' measured O 1s shifts in eight crystalline hydroxides and oxyhydroxides, r²SCAN's were 14% (0.16 eV) off on average, mostly too small, which passes our bar of 25%. LAK's and HSE06's were 12% off. In amorphous InGaZnO₄, ZnGa₂O₄ and ZnAl₂O₄, seven separations of O 1s from a metal's line, less the same in that metal's own oxide, were 92% (0.23 eV) off in r²SCAN, which misses that bar, though the sources themselves scatter by 0.1 to 0.3 eV. The shifts of metal–metal bonds in GaSe and InSe had the right sign and were 33% too small, but are too few for a test. No shift at a vacancy or a hydride was checked.", "series": "XPS shifts: added H atoms in amorphous In–Ga–Zn oxide (In:Ga:Zn = 2:1:3)", "cell": {"name": "cell 7, site 72", "atoms_with_no_defect": "In24 Ga12 Zn36 O90", "side_Å": 12.76, "film's_density_g/cm³": 6.06}, "charge": "−1", "hydrogen_is": "a hydroxyl", "atoms_within_4_Å_of_the_defect_or_described_below,_by_their_numbers_in_this_cell,_xyz_in_Å": "H 162: 0.00 0.00 0.00; O 113: -1.00 -0.13 0.02; O 136: 1.46 0.13 -0.26; Zn 47: -1.53 -0.88 -1.76; Zn 58: 1.35 0.59 -2.11; Zn 45: 1.81 1.81 0.61; Ga 28: 2.30 -1.45 0.11; In 2: -2.11 1.72 -0.13; In 20: -1.83 -0.61 2.10; O 102: 0.12 -0.80 -2.76; O 72: 0.23 2.87 0.01; O 96: 0.08 -1.32 2.71; O 148: -1.64 1.72 1.95; O 142: -2.42 0.87 -2.06; O 111: 1.35 -2.97 0.53; O 144: 1.45 1.76 2.56; O 90: 0.19 2.15 -2.75; O 137: -2.68 -2.30 -1.06; Zn 62: 1.36 -2.22 -2.62; In 12: 1.86 -0.29 3.21; O 158: 3.39 -0.78 1.48; O 129: 2.96 -1.85 -1.57; In 5: -0.12 3.31 2.13", "about_this_form": ["In r²SCAN this form's highest filled level lies over the conduction edge or within 0.3 eV of it, so in a larger cell the band may take its electrons.", "Its H is bonded as at charge +1, and metals nearby trap the two further electrons. Except in Ga-rich films with no In, such forms nearly always lie over their site's form at +1 in HSE06, even with the Fermi level at the conduction edge."], "atoms": [{"line": "O 1s of atom 113", "is": "a hydroxyl's O", "neighbours_(and_how_many_O_each_metal_has)": "Zn at 2.00 Å (4 O), In at 2.16 Å (6 O), In at 2.29 Å (5 O); H at 1.010 Å", "from_the_defect_Å": 1.01, "in_the_perfect_film": "Zn at 2.00 Å (4 O), In at 2.07 Å (6 O), Zn at 2.10 Å (4 O), In at 2.19 Å (5 O)", "moved_from_there_Å": 1.23, "initial-state_shift_in_r²SCAN_eV": -0.04, "of_which_the_change_from_the_perfect_film_eV": -0.01, "shift_with_the_hole_eV": {"r²SCAN": 0.35, "LAK": 0.41, "HSE06": 0.3}}, {"line": "In 3d of atom 20", "is": "a metal with a share of the trapped electrons", "neighbours": "O at 2.13, 2.29, 2.34, 2.56 and 2.57 Å; nearest metal Zn at 2.61 Å", "from_the_defect_Å": 2.85, "in_the_perfect_film": "O at 2.07, 2.13, 2.21, 2.22, 2.28 and 2.34 Å; nearest metal In at 2.93 Å", "moved_from_there_Å": 0.48, "s_electrons_gained_in_r²SCAN": 0.2, "initial-state_shift_in_r²SCAN_eV": 0.17, "of_which_the_change_from_the_perfect_film_eV": 0.09, "shift_with_the_hole_eV": {"r²SCAN": -0.56, "LAK": -0.54, "HSE06": -0.65}}], "other_atoms_within_4_Å": {"columns": "the atom (and its neighbours), its distance from the defect in Å, its initial-state shift in r²SCAN, and the change in that from the perfect film, in eV", "rows": ["O 136 (GaZn2) 1.49 0.13 0.24", "Zn 47 (4 O) 2.49 -0.02 -0.28", "Zn 58 (4 O) 2.58 0.16 0.07", "Zn 45 (4 O) 2.63 0.01 0.12", "Ga 28 (4 O) 2.72 0.26 0.13", "In 2 (6 O, was 5 O) 2.72 0.08 0.05", "O 102 (InZn3) 2.88 0.21 0.04", "O 72 (In2GaZn, was InGaZn) 2.88 0.26 0.20", "O 96 (In4) 3.02 0.23 0.07", "O 148 (In4) 3.07 -0.15 -0.18", "O 142 (InZn3) 3.30 -0.03 -0.09", "O 111 (InGaZn) 3.30 0.10 0.05", "O 144 (In2Zn2) 3.43 0.28 0.12", "O 90 (Ga2Zn2) 3.49 0.13 0.09", "O 137 (Zn4) 3.69 0.35 0.05", "Zn 62 (4 O) 3.69 0.09 0.08", "In 12 (6 O) 3.72 0.41 0.11", "O 158 (InGa2Zn) 3.78 0.86 -0.03", "O 129 (Ga2Zn) 3.83 0.39 0.06", "In 5 (6 O) 3.94 0.22 0.16"]}, "initial-state_shifts_in_r²SCAN_of_the_cell's_89_O_other_than_a_hydroxyl's": {"mean_change_from_the_perfect_film_of_the_12_within_4_Å_eV": 0.05, "greatest_eV": {"here": 0.86, "at_the_same_sites_in_the_perfect_film": 0.89}, "number_over_+0.8_eV": {"here": 1, "at_the_same_sites_in_the_perfect_film": 1}}, "rough_addition_to_the_shifts_beside_the_defect_if_it_were_alone,_with_no_background_or_free_carriers,_as_a_point_charge_in_the_film's_calculated_static_permittivity_eV": -0.18, "mean_seconds_for_one_hole_on_16_vCPUs,_with_the_last_two_starting_from_r²SCAN's_orbitals": {"the start in PBEsol": 236, "r²SCAN": 369, "LAK": 456, "HSE06": 2510}, "run_times": ["r²SCAN ground state, with core levels and field gradients, in VASP, 2 runs (162 to 163 atoms): 465 to 575 s each on 16 vCPUs (AMD EPYC, Intel Xeon).", "single points with a core hole in r²SCAN, then LAK, then HSE06, in VASP, 2 runs (163 atoms): 2,358 to 4,790 s each on 16 vCPUs (AMD EPYC, Intel Xeon).", "LAK ground state, with core levels and field gradients, in VASP (163 atoms): 821 s on 16 vCPUs (AMD EPYC).", "HSE06 ground state, with core levels and field gradients, in VASP (163 atoms): 6,553 s on 16 vCPUs (AMD EPYC)."]}